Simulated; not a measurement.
{"material": "Ti₂In₅ on AlN(10-10)", "family": "contacts to nitride semiconductors", "design": {"semiconductor": "AlN", "face": "(10-10)", "contact": "Ti2In5"}, "name": "Ti₂In₅ on AlN(10-10)", "semiconductor": "AlN", "semiconductor_face": "(10-10)", "contact": "Ti2In5", "contact_structure": "relaxed from COD 7222709", "contact_space_group": "P4/mbm", "spin": "none, so any magnetic order is left out", "terminating_element": null, "segregated_element": null, "method": "Periodic cells of alternating semiconductor and contact, each with two interfaces and its own orientation of the contact, which takes the strain. The learned potential PET-MAD chose each cell's endings and arrangement. Our DFT code then relaxed all but the semiconductor's middle in r²SCAN (PAW, 480 eV). A barrier joins r²SCAN's Fermi level to the bulk's HSE06 band edges through the electrostatic potential in that middle, with spin–orbit coupling in the valence edge. It and the interface energy are means of the cell's two interfaces. The interface energy is against the bulk semiconductor and the strained contact, whose strain energy is the learned potential's, at the chemical potentials given, and against the pure element for any added atoms. A relaxation has settled once its forces are under 0.12 eV/Å and the next step promises under 0.03 eV, or once they are under 0.35 eV/Å and two steps have gained under 0.03 eV.", "check_against_measurements": {"summary": "This method failed its comparison with measurements on such contacts. Against published electron barriers of 13 contacts on GaN and AlN, it was 1.16 eV off (root mean square), though studies of n-type and p-type layers differ by more than that among themselves. Within one study, the difference between two contacts was 1.00 eV off, which is worse than the 0.42 eV of predicting none. AlGaN₂, BN, most compounds and interface energies are unchecked. That comparison came before the search was made to favour stoichiometric faces, and a rerun of most of its cases was still worse than predicting none. The calculated gaps of GaN and AlN are 3.15 and 5.61 eV, against a measured 3.43 (Liu et al., MRS Proceedings) and 6.02 (Physical Review B 82, 075208, 2010). So these values are this method's, and aren't known to be a real contact's.", "properties": {}}, "notes": ["every interface is clean and at 0 K; the search lets the outer 3 to 4 Å of each crystal mix, which for a reactive metal can take up most or all of the contact, as that may be only 11 Å thick", "the search is short and can miss the lowest arrangement, and the barriers have no image lowering or band bending", "the k-mesh is shifted to leave out the zone's centre, so states at a band's very edge aren't sampled; a negative barrier means that the Fermi level lies in the band, and its size is rough", "VASP supplied the band edges' small steps from the k-mesh to the true extrema, and the spin–orbit shift"], "caution": "Some of these results are doubtful; see the notes after them.", "electron_barrier_eV": 2.3, "hole_barrier_eV": 3.31, "hse06_band_gap_eV": 5.61, "interface_energy_J_per_m2": 1.66, "values_are": "means over the cells", "cells_without_a_result": 0, "barrier_standard_error_eV": 0.25, "barrier_standard_error_is": "from these cells' scatter", "chemical_potentials_against_the_elements_eV": {"Al": -1.63, "N": -1.63, "Ti": -0.43, "In": -0.17}, "cells": [{"contact_face": "(100)", "contact_strains_percent": [4.0, -0.9], "area_angstrom2": 61.8, "formula": "Al72In24N72Ti12", "electron_barrier_eV": 2.05, "hole_barrier_eV": 3.56, "interface_energy_J_per_m2": 1.69, "k_mesh": [4, 4, 1], "largest_force_eV_per_angstrom": 0.092, "relaxation_settled": true, "thickest_mixed_layer_angstrom": 0.0, "contact_atoms": 36, "contact_atoms_over_3.6_angstrom_from_the_semiconductors": 20, "structure_from_the_learned_potential": {"lattice_angstrom": [[6.212, 0.0, 0.0], [0.0, 9.947, 0.0], [-1.559, -2.488, 37.368]], "species": ["In", "In", "In", "In", "In", "In", "In", "In", "Ti", "Ti", "Ti", "Ti", "N", "N", "Al", "Al", "N", "N", "Al", "Al", "Al", "Al", "N", "N", "N", "N", "Al", "Al", "N", "N", "Al", "Al", "N", "N", "Al", "Al", "N", "N", "N", "N", "Al", "Al", "Al", "Al", "Al", "N", "Al", "N", "Al", "N", "Al", "N", "Al", "N", "Al", "N", "Al", "N", "Al", "N", "Al", "N", "Al", "N", "Al", "N", "Al", "N", "Al", "N", "Al", "N", "Al", "N", "Al", "N", "Al", "N", "Al", "N", "Al", "N", "Al", "N", "Al", "N", "Al", "N", "Al", "N", "Al", "N", "Al", "N", "Al", "N", "Al", "N", "Al", "N", "Al", "N", "Al", "N", "Al", "N", "Al", "N", "Al", "N", "Al", "N", "Al", "N", "Al", "N", "Al", "N", "Al", "N", "Al", "N", "Al", "N", "Al", "Al", "Al", "Al", "N", "N", "N", "N", "Al", "Al", "N", "N", "Al", "Al", "N", "N", "Al", "Al", "N", "N", "N", "N", "Al", "Al", "Al", "Al", "N", "N", "Al", "Al", "N", "N", "Ti", "Ti", "Ti", "Ti", "In", "In", "In", "In", "In", "In", "In", "In", "In", "In", "Ti", "Ti", "In", "In", "In", "In", "Ti", "Ti", "In", "In"], "cartesian_positions_angstrom": [[4.676, 6.795, -15.964], [1.57, 6.795, -15.964], [1.553, 3.561, -15.737], [4.659, 3.561, -15.737], [4.659, 0.542, -13.868], [1.553, 0.542, -13.868], [1.551, 5.451, -13.464], [4.657, 5.451, -13.464], [6.211, 7.939, -13.286], [3.105, 7.939, -13.286], [-0.001, 2.975, -13.139], [3.105, 2.975, -13.139], [0.0, 8.075, -11.302], [3.106, 8.075, -11.302], [3.105, 9.982, -11.24], [6.21, 9.982, -11.24], [0.001, 3.072, -11.175], [3.107, 3.072, -11.175], [-0.001, 4.972, -11.092], [3.105, 4.972, -11.092], [1.553, 7.487, -10.367], [4.659, 7.487, -10.367], [1.552, 0.588, -10.34], [4.658, 0.588, -10.34], [4.658, 5.591, -10.264], [1.552, 5.591, -10.264], [4.66, 2.473, -10.294], [1.554, 2.473, -10.294], [1.552, 8.054, -8.574], [4.658, 8.054, -8.574], [4.658, 9.942, -8.506], [1.552, 9.942, -8.506], [1.552, 3.079, -8.526], [4.658, 3.078, -8.526], [4.658, 4.977, -8.454], [1.552, 4.978, -8.454], [3.105, 0.593, -7.639], [6.211, 0.593, -7.639], [3.105, 5.574, -7.61], [6.211, 5.574, -7.61], [-0.001, 7.472, -7.632], [3.105, 7.472, -7.632], [-0.0, 2.488, -7.607], [3.105, 2.488, -7.607], [3.106, 0.01, -5.816], [3.106, 8.061, -5.852], [3.106, 4.986, -5.803], [3.106, 3.088, -5.837], [6.212, 0.01, -5.816], [6.212, 8.061, -5.852], [6.212, 4.986, -5.803], [6.212, 3.088, -5.837], [1.553, 7.475, -4.931], [1.553, 5.576, -4.931], [1.553, 2.501, -4.931], [1.553, 0.602, -4.931], [4.659, 7.475, -4.931], [4.659, 5.576, -4.931], [4.659, 2.501, -4.931], [4.659, 0.602, -4.931], [4.659, 0.014, -3.138], [4.659, 8.062, -3.138], [4.659, 4.988, -3.138], [4.659, 3.089, -3.138], [1.553, 0.014, -3.138], [1.553, 8.062, -3.138], [1.553, 4.988, -3.138], [1.553, 3.089, -3.138], [3.106, 7.475, -2.242], [3.106, 5.576, -2.242], [3.106, 2.501, -2.242], [3.106, 0.602, -2.242], [6.212, 7.475, -2.242], [6.212, 5.576, -2.242], [6.212, 2.501, -2.242], [6.212, 0.602, -2.242], [6.212, 0.014, -0.448], [6.212, 8.062, -0.448], [6.212, 4.988, -0.448], [6.212, 3.089, -0.448], [3.106, 0.014, -0.448], [3.106, 8.062, -0.448], [3.106, 4.988, -0.448], [3.106, 3.089, -0.448], [4.659, 7.475, 0.448], [4.659, 5.576, 0.448], [4.659, 2.501, 0.448], [4.659, 0.602, 0.448], [1.553, 7.475, 0.448], [1.553, 5.576, 0.448], [1.553, 2.501, 0.448], [1.553, 0.602, 0.448], [1.553, 0.014, 2.242], [1.553, 8.062, 2.242], [1.553, 4.988, 2.242], [1.553, 3.089, 2.242], [4.659, 0.014, 2.242], [4.659, 8.062, 2.242], [4.659, 4.988, 2.242], [4.659, 3.089, 2.242], [6.212, 7.475, 3.138], [6.212, 5.576, 3.138], [6.212, 2.501, 3.138], [6.212, 0.602, 3.138], [3.106, 7.475, 3.138], [3.106, 5.576, 3.138], [3.106, 2.501, 3.138], [3.106, 0.602, 3.138], [3.106, 0.014, 4.931], [3.106, 8.062, 4.931], [3.106, 4.988, 4.931], [3.106, 3.089, 4.931], [6.212, 0.014, 4.931], [6.212, 8.062, 4.931], [6.212, 4.988, 4.931], [6.212, 3.089, 4.931], [1.553, 7.474, 5.803], [1.553, 5.575, 5.837], [1.553, 2.497, 5.816], [1.553, 0.601, 5.852], [4.659, 7.474, 5.803], [4.658, 5.575, 5.837], [4.659, 2.497, 5.816], [4.658, 0.601, 5.852], [1.554, 4.975, 7.606], [4.66, 4.975, 7.606], [4.66, 9.959, 7.632], [1.554, 9.959, 7.632], [4.66, 8.062, 7.609], [1.554, 8.062, 7.609], [4.66, 3.08, 7.639], [1.554, 3.08, 7.639], [3.107, 7.465, 8.453], [6.213, 7.465, 8.453], [3.106, 5.566, 8.526], [6.212, 5.566, 8.526], [3.107, 2.483, 8.505], [6.213, 2.483, 8.505], [3.106, 0.595, 8.574], [6.212, 0.595, 8.574], [3.108, 4.961, 10.295], [0.002, 4.961, 10.295], [3.108, 8.078, 10.264], [0.002, 8.078, 10.264], [3.108, 3.076, 10.341], [0.002, 3.076, 10.341], [3.108, 9.975, 10.367], [0.002, 9.975, 10.367], [4.66, 7.458, 11.088], [1.554, 7.458, 11.088], [1.554, 5.559, 11.177], [4.66, 5.559, 11.177], [4.66, 2.52, 11.237], [1.554, 2.52, 11.237], [4.66, 0.614, 11.302], [1.554, 0.614, 11.302], [1.553, 5.473, 13.142], [4.659, 5.473, 13.142], [4.66, 0.487, 13.29], [1.554, 0.487, 13.29], [6.206, 7.944, 13.457], [3.1, 7.944, 13.457], [6.209, 3.033, 13.862], [3.103, 3.033, 13.862], [3.106, 6.053, 15.737], [6.212, 6.053, 15.737], [3.115, 9.28, 15.966], [6.221, 9.28, 15.966], [6.2, 2.396, 16.769], [3.094, 2.396, 16.769], [4.659, 7.493, 18.0], [1.553, 7.493, 18.0], [0.006, 4.971, 18.544], [3.112, 4.971, 18.544], [6.22, 9.947, 18.825], [3.114, 9.947, 18.825], [4.658, 2.517, 19.365], [1.553, 2.517, 19.365], [-0.001, 7.369, 20.595], [3.105, 7.369, 20.595]]}, "structure_relaxed_in_r2scan": {"lattice_angstrom": [[6.212, 0.0, 0.0], [0.0, 9.947, 0.0], [-1.56, -2.383, 37.287]], "species": ["In", "In", "In", "In", "In", "In", "In", "In", "Ti", "Ti", "Ti", "Ti", "N", "N", "Al", "Al", "N", "N", "Al", "Al", "Al", "Al", "N", "N", "N", "N", "Al", "Al", "N", "N", "Al", "Al", "N", "N", "Al", "Al", "N", "N", "N", "N", "Al", "Al", "Al", "Al", "Al", "N", "Al", "N", "Al", "N", "Al", "N", "Al", "N", "Al", "N", "Al", "N", "Al", "N", "Al", "N", "Al", "N", "Al", "N", "Al", "N", "Al", "N", "Al", "N", "Al", "N", "Al", "N", "Al", "N", "Al", "N", "Al", "N", "Al", "N", "Al", "N", "Al", "N", "Al", "N", "Al", "N", "Al", "N", "Al", "N", "Al", "N", "Al", "N", "Al", "N", "Al", "N", "Al", "N", "Al", "N", "Al", "N", "Al", "N", "Al", "N", "Al", "N", "Al", "N", "Al", "N", "Al", "N", "Al", "N", "Al", "Al", "Al", "Al", "N", "N", "N", "N", "Al", "Al", "N", "N", "Al", "Al", "N", "N", "Al", "Al", "N", "N", "N", "N", "Al", "Al", "Al", "Al", "N", "N", "Al", "Al", "N", "N", "Ti", "Ti", "Ti", "Ti", "In", "In", "In", "In", "In", "In", "In", "In", "In", "In", "Ti", "Ti", "In", "In", "In", "In", "Ti", "Ti", "In", "In"], "cartesian_positions_angstrom": [[4.662, 6.73, -15.975], [1.557, 6.73, -15.975], [1.556, 3.478, -15.696], [4.662, 3.478, -15.696], [4.661, 0.557, -13.911], [1.555, 0.557, -13.911], [1.553, 5.425, -13.49], [4.659, 5.425, -13.49], [6.212, 7.984, -13.305], [3.106, 7.984, -13.305], [0.001, 2.93, -13.078], [3.107, 2.93, -13.078], [0.0, 8.109, -11.308], [3.106, 8.109, -11.308], [3.106, 10.023, -11.285], [6.212, 10.023, -11.285], [0.0, 3.096, -11.124], [3.106, 3.096, -11.124], [0.0, 4.99, -11.129], [3.106, 4.99, -11.129], [1.553, 7.516, -10.398], [4.659, 7.516, -10.398], [1.553, 0.602, -10.318], [4.659, 0.602, -10.318], [4.659, 5.618, -10.267], [1.553, 5.618, -10.267], [4.659, 2.481, -10.292], [1.553, 2.481, -10.292], [1.553, 8.064, -8.568], [4.659, 8.064, -8.568], [4.659, 9.954, -8.527], [1.553, 9.954, -8.527], [1.553, 3.093, -8.505], [4.659, 3.093, -8.505], [4.659, 4.994, -8.484], [1.553, 4.994, -8.484], [3.106, 0.599, -7.628], [6.212, 0.599, -7.628], [3.106, 5.582, -7.608], [6.212, 5.582, -7.608], [0.0, 7.481, -7.649], [3.106, 7.481, -7.649], [0.0, 2.498, -7.613], [3.106, 2.498, -7.613], [3.106, 0.012, -5.831], [3.106, 8.061, -5.845], [3.106, 4.989, -5.819], [3.106, 3.09, -5.826], [6.212, 0.012, -5.831], [6.212, 8.061, -5.845], [6.212, 4.989, -5.819], [6.212, 3.09, -5.826], [1.553, 7.475, -4.931], [1.553, 5.576, -4.931], [1.553, 2.501, -4.931], [1.553, 0.602, -4.931], [4.659, 7.475, -4.931], [4.659, 5.576, -4.931], [4.659, 2.501, -4.931], [4.659, 0.602, -4.931], [4.659, 0.014, -3.138], [4.659, 8.062, -3.138], [4.659, 4.988, -3.138], [4.659, 3.089, -3.138], [1.553, 0.014, -3.138], [1.553, 8.062, -3.138], [1.553, 4.988, -3.138], [1.553, 3.089, -3.138], [3.106, 7.475, -2.242], [3.106, 5.576, -2.242], [3.106, 2.501, -2.242], [3.106, 0.602, -2.242], [6.212, 7.475, -2.242], [6.212, 5.576, -2.242], [6.212, 2.501, -2.242], [6.212, 0.602, -2.242], [6.212, 0.014, -0.448], [6.212, 8.062, -0.448], [6.212, 4.988, -0.448], [6.212, 3.089, -0.448], [3.106, 0.014, -0.448], [3.106, 8.062, -0.448], [3.106, 4.988, -0.448], [3.106, 3.089, -0.448], [4.659, 7.475, 0.448], [4.659, 5.576, 0.448], [4.659, 2.501, 0.448], [4.659, 0.602, 0.448], [1.553, 7.475, 0.448], [1.553, 5.576, 0.448], [1.553, 2.501, 0.448], [1.553, 0.602, 0.448], [1.553, 0.014, 2.242], [1.553, 8.062, 2.242], [1.553, 4.988, 2.242], [1.553, 3.089, 2.242], [4.659, 0.014, 2.242], [4.659, 8.062, 2.242], [4.659, 4.988, 2.242], [4.659, 3.089, 2.242], [6.212, 7.475, 3.138], [6.212, 5.576, 3.138], [6.212, 2.501, 3.138], [6.212, 0.602, 3.138], [3.106, 7.475, 3.138], [3.106, 5.576, 3.138], [3.106, 2.501, 3.138], [3.106, 0.602, 3.138], [3.106, 0.014, 4.931], [3.106, 8.062, 4.931], [3.106, 4.988, 4.931], [3.106, 3.089, 4.931], [6.212, 0.014, 4.931], [6.212, 8.062, 4.931], [6.212, 4.988, 4.931], [6.212, 3.089, 4.931], [1.553, 7.476, 5.82], [1.553, 5.578, 5.827], [1.553, 2.5, 5.831], [1.553, 0.602, 5.844], [4.659, 7.476, 5.82], [4.659, 5.578, 5.827], [4.659, 2.5, 5.831], [4.659, 0.602, 5.844], [1.553, 4.986, 7.615], [4.659, 4.986, 7.615], [4.659, 9.969, 7.648], [1.553, 9.969, 7.648], [4.659, 8.07, 7.608], [1.553, 8.07, 7.608], [4.659, 3.088, 7.629], [1.553, 3.088, 7.629], [3.106, 7.481, 8.484], [6.212, 7.481, 8.484], [3.106, 5.581, 8.508], [6.212, 5.581, 8.508], [3.106, 2.496, 8.527], [6.212, 2.496, 8.527], [3.106, 0.605, 8.566], [6.212, 0.605, 8.566], [3.106, 4.973, 10.298], [0.0, 4.973, 10.298], [3.106, 8.106, 10.267], [0.0, 8.106, 10.267], [3.106, 3.094, 10.318], [0.0, 3.094, 10.318], [3.106, 10.004, 10.394], [0.0, 10.004, 10.394], [4.659, 7.48, 11.132], [1.553, 7.48, 11.132], [1.553, 5.587, 11.134], [4.659, 5.587, 11.134], [4.659, 2.565, 11.282], [1.553, 2.565, 11.282], [4.659, 0.651, 11.299], [1.553, 0.651, 11.299], [1.553, 5.429, 13.093], [4.659, 5.429, 13.093], [4.659, 0.53, 13.293], [1.553, 0.53, 13.293], [6.212, 7.934, 13.489], [3.106, 7.934, 13.489], [6.211, 3.048, 13.902], [3.105, 3.048, 13.902], [3.105, 6.031, 15.708], [6.211, 6.031, 15.708], [3.105, 9.274, 15.972], [6.211, 9.274, 15.972], [6.208, 2.288, 16.798], [3.102, 2.288, 16.798], [4.658, 7.413, 17.973], [1.552, 7.413, 17.973], [-0.002, 4.892, 18.459], [3.104, 4.892, 18.459], [6.21, 9.87, 18.831], [3.104, 9.87, 18.831], [4.656, 2.439, 19.324], [1.55, 2.439, 19.324], [0.0, 7.269, 20.505], [3.106, 7.269, 20.505]]}}, {"contact_face": "(100)", "contact_strains_percent": [6.6, -3.3], "area_angstrom2": 61.8, "formula": "Al71In34N75Ti16", "electron_barrier_eV": 2.55, "hole_barrier_eV": 3.06, "interface_energy_J_per_m2": 1.63, "rough_electron_barriers_at_the_semiconductors_upper_and_lower_faces_from_the_field_in_its_middle_eV": [2.28, 2.82], "k_mesh": [4, 4, 1], "largest_force_eV_per_angstrom": 0.111, "relaxation_settled": true, "thickest_mixed_layer_angstrom": 1.7, "contact_atoms": 50, "contact_atoms_over_3.6_angstrom_from_the_semiconductors": 34, "structure_from_the_learned_potential": {"lattice_angstrom": [[3.106, 4.974, 0.0], [-9.318, 4.974, 0.0], [-2.774, 1.562, 42.825]], "species": ["In", "In", "In", "In", "In", "Ti", "Ti", "In", "In", "In", "N", "Ti", "Ti", "N", "Al", "N", "N", "Al", "N", "Al", "Al", "N", "N", "N", "Al", "Al", "N", "N", "Al", "Al", "Al", "N", "N", "Al", "Al", "N", "N", "Al", "N", "N", "N", "N", "Al", "Al", "Al", "Al", "Al", "N", "Al", "N", "Al", "N", "Al", "N", "Al", "N", "Al", "N", "Al", "N", "Al", "N", "Al", "N", "Al", "N", "Al", "N", "Al", "N", "Al", "N", "Al", "N", "Al", "N", "Al", "N", "Al", "N", "Al", "N", "Al", "N", "Al", "N", "Al", "N", "Al", "N", "Al", "N", "Al", "N", "Al", "N", "Al", "N", "Al", "N", "Al", "N", "Al", "N", "Al", "N", "Al", "N", "Al", "N", "Al", "N", "Al", "N", "Al", "N", "Al", "N", "Al", "N", "Al", "N", "Al", "N", "Al", "N", "Al", "Al", "Al", "Al", "N", "N", "N", "N", "Al", "N", "N", "Al", "Al", "N", "N", "Al", "Al", "Al", "N", "N", "Al", "Al", "N", "N", "N", "N", "N", "Al", "N", "Ti", "Al", "Al", "N", "Ti", "Ti", "In", "In", "In", "Ti", "In", "In", "In", "In", "In", "In", "In", "Ti", "Ti", "In", "In", "In", "In", "Ti", "Ti", "In", "In", "In", "In", "In", "In", "Ti", "Ti", "In", "In", "In", "In", "Ti", "Ti", "In", "In"], "cartesian_positions_angstrom": [[-5.52, 5.895, -16.434], [-4.021, 8.4, -16.419], [-1.394, 6.841, -16.079], [-2.928, 4.273, -16.027], [1.355, 5.491, -14.702], [-7.738, 5.411, -14.374], [-1.641, 5.365, -13.753], [-4.72, 5.412, -13.658], [0.002, 2.838, -13.606], [-3.107, 7.847, -13.365], [-5.996, 9.873, -13.156], [-6.225, 7.949, -13.138], [-3.079, 2.83, -13.126], [-0.078, 5.838, -12.872], [-6.191, 9.957, -11.242], [-6.226, 8.019, -11.224], [0.002, 3.131, -11.214], [0.009, 5.003, -11.178], [-3.112, 3.099, -11.182], [-3.109, 4.98, -11.161], [-6.214, 4.988, -11.141], [-3.121, 8.119, -11.099], [1.592, 5.578, -10.353], [-7.784, 5.583, -10.338], [-1.516, 2.506, -10.332], [1.505, 2.5, -10.328], [-1.563, 5.588, -10.306], [-4.654, 5.588, -10.3], [-1.574, 7.477, -10.293], [-4.647, 7.469, -10.292], [1.564, 4.983, -8.521], [1.553, 3.084, -8.545], [-1.552, 3.079, -8.539], [-7.772, 4.98, -8.503], [-1.556, 4.974, -8.495], [-4.671, 8.061, -8.52], [-4.656, 3.085, -8.512], [-4.658, 4.975, -8.482], [0.007, 5.566, -7.638], [-6.219, 5.572, -7.629], [-0.001, 0.602, -7.63], [-3.106, 5.575, -7.621], [0.001, 2.502, -7.621], [-3.101, 2.492, -7.619], [-6.22, 7.471, -7.617], [-3.108, 7.473, -7.611], [-3.105, 4.984, -5.816], [-3.104, 3.085, -5.838], [0.002, 4.986, -5.823], [0.0, 3.087, -5.84], [-6.213, 4.986, -5.818], [-3.107, 8.063, -5.834], [-0.0, 0.014, -5.821], [-6.214, 8.061, -5.838], [-4.659, 2.501, -4.931], [-1.553, 5.576, -4.931], [-1.553, 2.501, -4.931], [1.553, 5.576, -4.931], [-4.659, 7.475, -4.931], [-4.659, 5.576, -4.931], [1.553, 2.501, -4.931], [-7.765, 5.576, -4.931], [-1.553, 4.988, -3.138], [-1.553, 3.089, -3.138], [1.553, 4.988, -3.138], [1.553, 3.089, -3.138], [-4.659, 4.988, -3.138], [-4.659, 3.089, -3.138], [-7.765, 4.988, -3.138], [-4.659, 8.062, -3.138], [-3.106, 2.501, -2.242], [0.0, 5.576, -2.242], [0.0, 2.501, -2.242], [0.0, 0.602, -2.242], [-3.106, 7.475, -2.242], [-3.106, 5.576, -2.242], [-6.212, 7.475, -2.242], [-6.212, 5.576, -2.242], [0.0, 4.988, -0.448], [0.0, 3.089, -0.448], [0.0, 0.014, -0.448], [-6.212, 8.062, -0.448], [-3.106, 4.988, -0.448], [-3.106, 3.089, -0.448], [-6.212, 4.988, -0.448], [-3.106, 8.062, -0.448], [-1.553, 2.501, 0.448], [1.553, 5.576, 0.448], [1.553, 2.501, 0.448], [-7.765, 5.576, 0.448], [-4.659, 2.501, 0.448], [-1.553, 5.576, 0.448], [-4.659, 7.475, 0.448], [-4.659, 5.576, 0.448], [1.553, 4.988, 2.242], [1.553, 3.089, 2.242], [-7.765, 4.988, 2.242], [-4.659, 8.062, 2.242], [-1.553, 4.988, 2.242], [-1.553, 3.089, 2.242], [-4.659, 4.988, 2.242], [-4.659, 3.089, 2.242], [0.0, 2.501, 3.138], [0.0, 0.602, 3.138], [-6.212, 7.475, 3.138], [-6.212, 5.576, 3.138], [-3.106, 2.501, 3.138], [0.0, 5.576, 3.138], [-3.106, 7.475, 3.138], [-3.106, 5.576, 3.138], [0.0, 0.014, 4.931], [-6.212, 8.062, 4.931], [-6.212, 4.988, 4.931], [-3.106, 8.062, 4.931], [0.0, 4.988, 4.931], [0.0, 3.089, 4.931], [-3.106, 4.988, 4.931], [-3.106, 3.089, 4.931], [1.556, 2.497, 5.809], [-7.763, 5.573, 5.837], [-4.657, 7.472, 5.821], [-4.658, 5.574, 5.846], [-1.556, 2.502, 5.813], [1.552, 5.58, 5.835], [-4.662, 2.504, 5.822], [-1.555, 5.577, 5.841], [1.557, 4.984, 7.603], [-7.749, 4.973, 7.608], [-1.565, 4.987, 7.612], [-4.659, 4.99, 7.626], [1.559, 3.089, 7.617], [-1.56, 3.088, 7.636], [-4.652, 8.051, 7.64], [-4.664, 3.09, 7.643], [0.011, 2.48, 8.458], [0.016, 0.594, 8.505], [-0.01, 5.576, 8.514], [-3.117, 2.497, 8.5], [-6.212, 7.462, 8.503], [-6.215, 5.568, 8.543], [-3.101, 5.571, 8.552], [-3.107, 7.471, 8.534], [-6.193, 9.956, 10.273], [0.009, 5.002, 10.277], [0.043, 3.101, 10.276], [-6.224, 8.081, 10.313], [-6.168, 4.998, 10.332], [-3.153, 5.02, 10.342], [-3.158, 3.102, 10.358], [-3.109, 8.074, 10.373], [1.562, 5.661, 11.054], [-4.661, 5.651, 11.192], [-7.757, 5.568, 11.223], [-7.728, 7.466, 11.217], [-1.541, 5.528, 11.255], [-1.523, 2.548, 11.26], [-1.596, 7.468, 11.264], [-4.691, 7.515, 11.258], [-4.877, 8.269, 13.006], [-7.754, 5.23, 13.148], [-1.465, 5.291, 13.195], [1.588, 5.315, 13.385], [-4.554, 5.167, 13.482], [0.086, 2.861, 13.611], [-6.183, 7.733, 14.256], [-2.763, 7.58, 14.211], [-0.211, 6.317, 15.708], [-1.841, 3.864, 15.77], [2.502, 4.753, 16.295], [0.871, 2.29, 16.29], [-5.722, 6.04, 16.863], [-3.983, 8.388, 16.789], [-1.485, 1.992, 18.092], [0.086, 4.497, 18.188], [-3.123, 4.576, 18.405], [-1.538, 7.04, 18.383], [-7.748, 7.054, 19.243], [-6.201, 9.541, 19.255], [-6.121, 4.534, 19.431], [-4.564, 7.019, 19.493], [-1.046, 3.45, 20.673], [0.524, 5.932, 20.687], [-3.714, 4.874, 21.304], [-2.15, 7.354, 21.286], [-6.358, 6.287, 21.93], [-4.81, 8.774, 21.918], [-2.836, 2.73, 23.078], [-1.306, 5.212, 23.135], [0.35, 2.721, 23.397], [1.944, 5.191, 23.34], [-4.262, 5.194, 24.22], [-2.717, 7.687, 24.191], [-7.495, 5.249, 24.435], [-6.006, 7.78, 24.459], [-1.696, 3.701, 25.741], [-0.18, 6.238, 25.646]]}, "structure_relaxed_in_r2scan": {"lattice_angstrom": [[3.106, 4.974, 0.0], [-9.318, 4.974, 0.0], [-2.754, 1.55, 42.701]], "species": ["In", "In", "In", "In", "In", "Ti", "Ti", "In", "In", "In", "N", "Ti", "Ti", "N", "Al", "N", "N", "Al", "N", "Al", "Al", "N", "N", "N", "Al", "Al", "N", "N", "Al", "Al", "Al", "N", "N", "Al", "Al", "N", "N", "Al", "N", "N", "N", "N", "Al", "Al", "Al", "Al", "Al", "N", "Al", "N", "Al", "N", "Al", "N", "Al", "N", "Al", "N", "Al", "N", "Al", "N", "Al", "N", "Al", "N", "Al", "N", "Al", "N", "Al", "N", "Al", "N", "Al", "N", "Al", "N", "Al", "N", "Al", "N", "Al", "N", "Al", "N", "Al", "N", "Al", "N", "Al", "N", "Al", "N", "Al", "N", "Al", "N", "Al", "N", "Al", "N", "Al", "N", "Al", "N", "Al", "N", "Al", "N", "Al", "N", "Al", "N", "Al", "N", "Al", "N", "Al", "N", "Al", "N", "Al", "N", "Al", "N", "Al", "Al", "Al", "Al", "N", "N", "N", "N", "Al", "N", "N", "Al", "Al", "N", "N", "Al", "Al", "Al", "N", "N", "Al", "Al", "N", "N", "N", "N", "N", "Al", "N", "Ti", "Al", "Al", "N", "Ti", "Ti", "In", "In", "In", "Ti", "In", "In", "In", "In", "In", "In", "In", "Ti", "Ti", "In", "In", "In", "In", "Ti", "Ti", "In", "In", "In", "In", "In", "In", "Ti", "Ti", "In", "In", "In", "In", "Ti", "Ti", "In", "In"], "cartesian_positions_angstrom": [[-5.548, 5.912, -16.36], [-4.098, 8.425, -16.374], [-1.438, 6.879, -16.062], [-3.032, 4.312, -15.992], [1.351, 5.425, -14.59], [-7.718, 5.462, -14.333], [-1.65, 5.36, -13.775], [-4.747, 5.446, -13.61], [-0.022, 2.838, -13.545], [-3.118, 7.876, -13.383], [-6.004, 9.902, -13.148], [-6.243, 7.973, -13.172], [-3.095, 2.865, -13.139], [-0.133, 5.904, -12.844], [-6.185, 9.951, -11.244], [-6.219, 8.029, -11.223], [0.006, 3.152, -11.191], [-0.01, 5.024, -11.178], [-3.114, 3.115, -11.155], [-3.08, 4.984, -11.19], [-6.196, 4.992, -11.155], [-3.113, 8.118, -11.095], [1.594, 5.591, -10.35], [-7.773, 5.588, -10.332], [-1.523, 2.518, -10.344], [1.52, 2.506, -10.35], [-1.557, 5.601, -10.268], [-4.639, 5.593, -10.288], [-1.567, 7.485, -10.299], [-4.645, 7.473, -10.314], [1.566, 4.991, -8.543], [1.56, 3.09, -8.535], [-1.552, 3.084, -8.52], [-7.767, 4.987, -8.525], [-1.555, 4.982, -8.502], [-4.67, 8.066, -8.51], [-4.653, 3.094, -8.491], [-4.651, 4.984, -8.501], [0.013, 5.57, -7.627], [-6.216, 5.577, -7.624], [0.004, 0.607, -7.628], [-3.104, 5.58, -7.605], [0.004, 2.507, -7.634], [-3.1, 2.497, -7.623], [-6.217, 7.476, -7.626], [-3.108, 7.48, -7.621], [-3.106, 4.985, -5.825], [-3.104, 3.086, -5.821], [0.003, 4.987, -5.834], [0.001, 3.088, -5.828], [-6.213, 4.988, -5.832], [-3.108, 8.065, -5.82], [-0.0, 0.016, -5.836], [-6.214, 8.063, -5.825], [-4.659, 2.501, -4.931], [-1.553, 5.576, -4.931], [-1.553, 2.501, -4.931], [1.553, 5.576, -4.931], [-4.659, 7.475, -4.931], [-4.659, 5.576, -4.931], [1.553, 2.501, -4.931], [-7.765, 5.576, -4.931], [-1.553, 4.988, -3.138], [-1.553, 3.089, -3.138], [1.553, 4.988, -3.138], [1.553, 3.089, -3.138], [-4.659, 4.988, -3.138], [-4.659, 3.089, -3.138], [-7.765, 4.988, -3.138], [-4.659, 8.062, -3.138], [-3.106, 2.501, -2.242], [0.0, 5.576, -2.242], [0.0, 2.501, -2.242], [0.0, 0.602, -2.242], [-3.106, 7.475, -2.242], [-3.106, 5.576, -2.242], [-6.212, 7.475, -2.242], [-6.212, 5.576, -2.242], [0.0, 4.988, -0.448], [0.0, 3.089, -0.448], [0.0, 0.014, -0.448], [-6.212, 8.062, -0.448], [-3.106, 4.988, -0.448], [-3.106, 3.089, -0.448], [-6.212, 4.988, -0.448], [-3.106, 8.062, -0.448], [-1.553, 2.501, 0.448], [1.553, 5.576, 0.448], [1.553, 2.501, 0.448], [-7.765, 5.576, 0.448], [-4.659, 2.501, 0.448], [-1.553, 5.576, 0.448], [-4.659, 7.475, 0.448], [-4.659, 5.576, 0.448], [1.553, 4.988, 2.242], [1.553, 3.089, 2.242], [-7.765, 4.988, 2.242], [-4.659, 8.062, 2.242], [-1.553, 4.988, 2.242], [-1.553, 3.089, 2.242], [-4.659, 4.988, 2.242], [-4.659, 3.089, 2.242], [0.0, 2.501, 3.138], [0.0, 0.602, 3.138], [-6.212, 7.475, 3.138], [-6.212, 5.576, 3.138], [-3.106, 2.501, 3.138], [0.0, 5.576, 3.138], [-3.106, 7.475, 3.138], [-3.106, 5.576, 3.138], [0.0, 0.014, 4.931], [-6.212, 8.062, 4.931], [-6.212, 4.988, 4.931], [-3.106, 8.062, 4.931], [0.0, 4.988, 4.931], [0.0, 3.089, 4.931], [-3.106, 4.988, 4.931], [-3.106, 3.089, 4.931], [1.556, 2.497, 5.822], [-7.762, 5.571, 5.826], [-4.657, 7.471, 5.835], [-4.658, 5.571, 5.836], [-1.556, 2.501, 5.828], [1.553, 5.577, 5.827], [-4.662, 2.503, 5.836], [-1.555, 5.575, 5.83], [1.556, 4.986, 7.619], [-7.75, 4.976, 7.619], [-1.562, 4.988, 7.624], [-4.658, 4.992, 7.64], [1.561, 3.088, 7.609], [-1.56, 3.085, 7.63], [-4.651, 8.051, 7.634], [-4.665, 3.089, 7.637], [0.012, 2.482, 8.481], [0.018, 0.596, 8.493], [-0.009, 5.578, 8.506], [-3.117, 2.499, 8.527], [-6.212, 7.467, 8.526], [-6.214, 5.568, 8.534], [-3.099, 5.571, 8.54], [-3.106, 7.474, 8.558], [-6.179, 9.963, 10.292], [0.008, 5.001, 10.296], [0.059, 3.103, 10.263], [-6.216, 8.09, 10.305], [-6.172, 4.996, 10.356], [-3.148, 5.022, 10.358], [-3.168, 3.108, 10.35], [-3.106, 8.073, 10.366], [1.571, 5.67, 11.032], [-4.659, 5.655, 11.182], [-7.749, 5.581, 11.212], [-7.712, 7.472, 11.251], [-1.543, 5.528, 11.233], [-1.517, 2.548, 11.254], [-1.597, 7.465, 11.3], [-4.693, 7.518, 11.272], [-4.859, 8.287, 12.995], [-7.745, 5.263, 13.176], [-1.452, 5.329, 13.211], [1.6, 5.373, 13.385], [-4.491, 5.248, 13.492], [0.11, 2.898, 13.554], [-6.202, 7.788, 14.208], [-2.685, 7.685, 14.184], [-0.184, 6.298, 15.724], [-1.84, 3.837, 15.672], [2.56, 4.782, 16.236], [0.836, 2.358, 16.209], [-5.834, 6.069, 16.822], [-3.945, 8.319, 16.767], [-1.493, 1.994, 18.033], [0.09, 4.501, 18.15], [-3.133, 4.607, 18.3], [-1.505, 7.039, 18.367], [-7.788, 7.042, 19.146], [-6.206, 9.504, 19.134], [-6.131, 4.537, 19.337], [-4.585, 7.02, 19.422], [-1.104, 3.47, 20.625], [0.5, 5.93, 20.64], [-3.733, 4.9, 21.23], [-2.165, 7.374, 21.214], [-6.368, 6.296, 21.835], [-4.835, 8.796, 21.832], [-2.862, 2.773, 23.021], [-1.329, 5.23, 23.096], [0.329, 2.748, 23.38], [1.892, 5.241, 23.333], [-4.286, 5.177, 24.17], [-2.801, 7.705, 24.074], [-7.547, 5.266, 24.342], [-6.026, 7.786, 24.392], [-1.619, 3.712, 25.664], [-0.272, 6.358, 25.544]]}}], "notes_on_the_results": {"known_limit": "This design's search didn't favour stoichiometric faces.", "notes": ["the chemical potentials given are in the middle of the range that the two crystals allow; the search could add or remove atoms at those, as if from a reservoir, and the interface energy includes what that gained; had the two crystals been their only source, with pure elements left over, the same cells would give about 2.2 J/m², or less if those elements reacted in turn", "in 1 of its 2 cells the two crystals have mixed, so the interface isn't abrupt: the barrier there is that of the mixed layer found, and not of the contact's own crystal and face, and the interface energy includes the heat of that reaction, as far as this thin cell and short search let it go"]}, "run_times": ["structure search with the learned potential PET-MAD, 2 runs (180 to 196 atoms): 496 to 827 s each on 16 vCPUs (AMD EPYC, Intel Xeon).", "r²SCAN relaxation in our DFT code, 2 runs (180 to 196 atoms): 146 to 189 s each on 16 vCPUs (AMD EPYC).", "r²SCAN single point in our DFT code (180 atoms): 465 s on 16 vCPUs (AMD EPYC).", "r²SCAN single point in our DFT code (196 atoms): 160 s on 16 vCPUs (AMD EPYC)."]}